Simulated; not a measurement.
{"formula": "LaSc2Zn3", "space_group": "P4/mmm", "property": "Bader charges", "method": {"name": "r²SCAN, with Bader's analysis of the density", "program": "our DFT code", "known_error": "In our tests on over 100 crystals, our DFT code's and VASP's mean charges of an element differed by 0.01 e in the median, and by about 0.3 e at most, in perchlorates, where our DFT code's match a calculation with all the electrons."}, "notes": ["Sites are numbered by element in the order of the structure's list, and are given only where an element's atoms differ by 0.05 e or more.", "A Bader charge is not an oxidation state: in a salt it's usually smaller, and in an alloy it also counts how the atoms share the space.", "Our own script averages the atoms' charges, and gives any maximum of the density on a bond between two like atoms of a non-metal or metalloid to those atoms.", "Electrons between the atoms, as in an electride, count as an atom's unless the density has a maximum there."], "caution": "The crystal's structure or ground state is in some doubt; see the notes after the results.", "structure": {"cell": {"a": 3.434, "c": 10.601}, "sites": [["La", "1a", 0, 0, 0], ["Sc", "2g", 0, 0, 0.3471], ["Zn", "1d", 0.5, 0.5, 0.5], ["Zn", "2h", 0.5, 0.5, 0.2056]], "relaxed_in": "r²SCAN", "starting_structure": "a calculated one from the Alexandria database"}, "values": {"mean_charges_e": {"La": 1.02, "Sc": 1.44, "Zn": -1.3}, "charges_of_unlike_sites_e": {"Zn1": -1.37, "Zn2": -1.27}, "mean_basin_volumes_Å3": {"La": 24.8, "Sc": 12.6, "Zn": 25.0}}, "ground_state": {"method": "r²SCAN", "program": "our DFT code", "energy_above_hull_meV_per_atom": 29, "magnetic_order": "ferromagnetic", "kind_of_order_is_decided_in_this_method": false}, "notes_on_the_results": {"notes": ["The remaining notes are on the crystal's structure and ground state.", "The magnetic order is undecided, since the lowest states are too close to rank with confidence. DFT often gives a metal weak moments that the real one lacks, so this one's may not be real."]}, "run_times": {"this_property": ["Our DFT code, r²SCAN single point with Bader charges (6 atoms, 726 k-points, spin-polarised): 54 s on 4 vCPUs (AMD EPYC)."]}}